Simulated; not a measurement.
{"formula": "HI3O8", "space_group": "P2_1/c", "property": "Bader charges", "method": {"name": "r²SCAN+rVV10, with Bader's analysis of the density", "program": "our DFT code", "known_error": "In our tests on over 100 crystals, our DFT code's and VASP's mean charges of an element differed by 0.01 e in the median, and by about 0.3 e at most, in perchlorates, where our DFT code's match a calculation with all the electrons."}, "notes": ["Sites are numbered by element in the order of the structure's list, and are given only where an element's atoms differ by 0.05 e or more.", "A Bader charge is not an oxidation state: in a salt it's usually smaller, and in an alloy it also counts how the atoms share the space.", "Our own script averages the atoms' charges, and gives any maximum of the density on a bond between two like atoms of a non-metal or metalloid to those atoms.", "The values leave out spin–orbit coupling.", "The remaining notes are on the crystal's structure and ground state.", "The gap in r²SCAN+rVV10 is typically 20 to 30% too narrow, by our tests."], "values": {"mean_charges_e": {"H": 0.66, "I": 2.74, "O": -1.11}, "charges_of_unlike_sites_e": {"O1": -1.09, "O2": -1.08, "O3": -1.09, "O4": -1.14, "O5": -1.13, "O6": -1.09, "O7": -1.15, "O8": -1.1}, "mean_basin_volumes_Å3": {"H": 1.5, "I": 14.9, "O": 14.2}}, "structure": {"cell": {"a": 7.508, "b": 7.574, "c": 13.482, "beta": 123.33}, "sites": [["H", "4e", 0.2206, 0.0474, 0.1331], ["I", "4e", 0.1446, 0.7223, 0.9064], ["I", "4e", 0.2378, 0.2302, 0.8983], ["I", "4e", 0.4389, 0.0519, 0.6902], ["O", "4e", 0.0402, 0.5689, 0.4139], ["O", "4e", 0.0567, 0.7465, 0.7394], ["O", "4e", 0.166, 0.1742, 0.4949], ["O", "4e", 0.2488, 0.1155, 0.7267], ["O", "4e", 0.3078, 0.0592, 0.365], ["O", "4e", 0.3202, 0.6591, 0.1231], ["O", "4e", 0.3724, 0.0476, 0.1564], ["O", "4e", 0.4031, 0.6968, 0.4458]], "relaxed_in": "r²SCAN+rVV10", "starting_structure": "a measured one from the Crystallography Open Database"}, "ground_state": {"method": "r²SCAN+rVV10", "program": "our DFT code", "energy_above_hull_meV_per_atom": 0, "magnetic_order": "none"}, "run_times": {"this_property": ["Our DFT code, r²SCAN+rVV10 single point with Bader charges (48 atoms, 75 k-points): 56 s on 16 vCPUs (AMD EPYC)."]}}